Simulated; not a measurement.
{"formula": "Cs3PdBr5", "space_group": "P4/mbm", "property": "refractive index and optical absorption", "method": {"name": "r²SCAN+rVV10 by independent particles, moved to HSE06's gap, without excitons, local fields, phonons or spin–orbit coupling", "program": "dft", "known_error": "In our tests on 54 crystals with direct gaps over 1.2 eV, it missed the refractive index measured below the gap by 3% on average, while Abbe numbers were about a quarter too high, and absorption near the edge was often only half the measured."}, "notes": ["The onsets share the error of HSE06's gap. In our tests on nine compounds of Pd, Pt or Ir without moments, none an oxide, fluoride or chloride, HSE06 missed the measured gap by 0.3 eV on average, either way.", "Coordinates of k are in the reciprocal axes of the conventional cell.", "The remaining notes are on the crystal's structure and ground state.", "In our tests on compounds of Rh, Ir, Pd, Pt or Au with oxygen or a halogen, the gap in r²SCAN+rVV10 was typically 30 to 50% narrower than HSE06's, which may itself be too wide."], "caution": "Some of these results are doubtful; see the notes after them.", "structure": {"cell": {"a": 9.251, "c": 8.104}, "sites": [["Cs", "2a", 0, 0, 0], ["Cs", "4h", 0.1625, 0.6625, 0.5], ["Pd", "2d", 0, 0.5, 0], ["Br", "2b", 0, 0, 0.5], ["Br", "8k", 0.3645, 0.8645, 0.2084]], "relaxed_in": "r²SCAN+rVV10", "starting_structure": "a calculated one from the Alexandria database"}, "values": {"refractive_index_at_long_wavelengths": 1.81, "electronic_permittivity": 3.27, "refractive_index_at_589_nm": 1.87, "refractive_index_at_589_nm_by_polarisation": {"across c": 1.84, "along c": 1.94}, "birefringence_at_long_wavelengths": 0.076, "birefringence_at_589_nm": 0.094, "abbe_number": 14, "onset_of_direct_absorption_at_1_per_μm_eV": 2.94, "onset_above_band_gap_eV": 0.05, "onset_of_direct_absorption_at_10_per_μm_eV": 3.44, "direct_absorption_at_589_nm_per_μm": 0, "efficiency_of_an_ideal_solar_cell_0.5_μm_thick_by_direct_absorption_percent": 4.8}, "ground_state": {"method": "r²SCAN+rVV10", "program": "dft", "energy_above_hull_meV_per_atom": 26, "magnetic_order": "none"}, "notes_on_the_results": {"notes": ["Every transition is moved up by 1.04 eV, which makes the least direct gap 2.94 eV, as in HSE06. The band gap in HSE06 is 2.89 eV, and without phonons nothing is absorbed between the two.", "The transition across r²SCAN+rVV10's least direct gap, at a point near k = (0.2, 0.2, 0.4), is weak: its Kane energy 2|p|²/m is 0.02 eV, as a mean over polarisations (0.01 across c and 0.03 along c). That is summed over the 2 transitions within about 0.03 eV of the lowest. The first transition at that point whose mean Kane energy is 1 eV or more lies 2.21 eV higher.", "The polarisations' onsets lie close together: their spread, from where one reaches 1 per μm to where all do, is 0.01 eV.", "Up to 10 eV, the mean ε₂, smoothed by 0.1 eV, has peaks of 0.83 at 3.5 eV, 1.8 at 4.2 eV, 6.1 at 5.4 eV and 2.2 at 6.9 eV.", "Sunlight (AM1.5G) offers 2.5 mA/cm² above the band gap of 2.89 eV, of which a film 500 nm thick on a mirror, with no reflection at its front, absorbs 2.0. With only the radiative loss of a perfect absorber with that gap, a film's efficiency would be 4.8%.", "Spin–orbit coupling, which is left out, narrows the band gap by 0.09 eV, and may move the onsets by as much."]}, "run_times": {"this_property": ["HSE06 single point with band energies (18 atoms, 3×3×3 k-mesh, bands at 8 k-points): 50 s on 32 vCPUs (Intel Xeon).", "r²SCAN+rVV10 single point with independent-particle optics (18 atoms, 36 k-points, 206 bands, k·p interpolation between the k-points): 89 s on 4 vCPUs (Intel Xeon).", "r²SCAN+rVV10 single point with independent-particle optics (18 atoms, 36 k-points, 1 k-point for the optics, 49 empty bands): 57 s on 4 vCPUs (Intel Xeon).", "Together these used 36 vCPU-minutes."]}}